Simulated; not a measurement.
{"formula": "TlAm2I6", "space_group": "P-31m", "property": "relaxed structure and formation energy", "method": {"name": "r²SCAN+rVV10", "program": "dft", "known_error": "On compounds of Pa to Cm in our tests, with or without rVV10, it missed over 50 measured formation enthalpies by 0.07 to 0.08 eV per atom and 147 volumes by 2.2% on average."}, "notes": ["DFT took every step of the relaxation. No distortion of lower symmetry was looked for, except any that an order of spins or orbitals brings, so the crystal may be unstable against one.", "The values with spin–orbit coupling rest on a further run, with no atom moved and the spins started along c. All the others leave it out. With Pa to Cm we haven't tested the coupling's effect on the formation energy against measurement, and it can differ much between functionals and between programs.", "The hull is built from a list of measured and predicted phases of these elements, in the same method. Most of those were relaxed by a learned potential and then loosely by DFT, which in a few left the potential's cell as it was.", "In our tests the cohesive energies of Th to Cm missed by up to 1 eV per atom.", "Without spin–orbit coupling, which lowers free atoms of Tl, Pb, Bi and Po, the cohesive energy is too high.", "The density takes Am's mass number as 243.", "Our list of phases has no other structure of this formula, so none was compared.", "Nearly all the compounds of Am from which the hull is built are copies of like elements' compounds, so a missing competing phase is likelier than usual.", "A partly filled 5f shell has several states in r²SCAN, and a calculation can end in one that is up to 0.1 eV per atom above the lowest, with another gap and another ranking of the magnetic orders. In our tests, r²SCAN's volumes for metals with moments on americium ran from 4 to 15% too large. In our tests against measurement, r²SCAN bound trivalent americium too weakly, by about 0.8 eV for each Am atom, and tetravalent by 0.4. So it can make americium divalent where it really isn't.", "The moments on americium are the spins alone, without the orbital moment. In trivalent americium, the usual kind, the orbital moment cancels the spin, so americium may really have no moment.", "Americium has no stable isotope, so this crystal is radioactive.", "Without a U, r²SCAN+rVV10 can turn an insulating oxide or halide with moments into a metal.", "r²SCAN+rVV10 can give a metal moments that are too large, or that the real one lacks, and can choose the wrong order."], "caution": "Some of these results are doubtful; see the notes after them.", "values": {"formation_energy_eV_per_atom": -1.325, "energy_above_hull_meV_per_atom": 18, "cohesive_energy_eV_per_atom": 3.14, "band_gap_eV": 0.0, "states_at_fermi_level_per_eV_per_atom": 0.6, "unenhanced_sommerfeld_coefficient_mJ_per_K2_per_mol_of_atoms": 1.41, "density_g_per_cm3": 5.88, "volume_Å3_per_atom": 45.54, "magnetic_order": "ferromagnetic", "kind_of_order_is_decided_in_this_method": false, "net_moment_μB_per_formula_unit": 13.0, "formation_energy_with_spin_orbit_eV_per_atom": -1.29, "band_gap_with_spin_orbit_eV": 0.0, "states_at_fermi_level_with_spin_orbit_per_eV_per_atom": 1.27, "dimensions_of_bonding": 3, "is_polar": false, "nearest_neighbours_Å": {"Am–I": 3.15, "Tl–I": 3.44}, "neighbours": {"Tl": "6 I at 3.44 Å [TlI₆ octahedron, angles 86 to 94°]", "Am": "6 I at 3.15 Å [AmI₆ octahedron, angles 85 to 94°]", "I": "2 Am at 3.15 Å and 1 Tl at 3.44 Å"}, "lowest_mixture_of_other_formulas": [{"formula": "Am2I5", "space_group": "P2_1/m", "share_of_atoms": 0.778, "formation_energy_eV_per_atom": -1.519, "structure_is_by_analogy": true}, {"formula": "TlI", "space_group": "Cmcm", "share_of_atoms": 0.222, "formation_energy_eV_per_atom": -0.724, "structure_is_from": "the Materials Project"}], "energy_above_that_mixture_meV_per_atom": 18}, "structure": {"cell": {"a": 8.076, "c": 7.257}, "sites": [["Tl", "1a", 0, 0, 0], ["Am", "2d", "1/3", "2/3", 0.5], ["I", "6k", 0.3598, 0, 0.2525]], "relaxed_in": "r²SCAN+rVV10", "before_relaxation": {"source": "a guess, made by putting other elements into a known structure and scaling its cell", "space_group": "P-31m", "cell": {"a": 8.262, "c": 7.915}, "sites": [["Tl", "1a", 0, 0, 0], ["Am", "2d", "1/3", "2/3", 0.5], ["I", "6k", 0.3617, 0, 0.2601]]}}, "notes_on_the_results": {"notes": ["The states at the Fermi level are averaged over about 0.1 eV. Its bands overlap so little that this average may be what gives it most of them, so they and the Sommerfeld coefficient are only rough.", "Through its 6 I, Tl shares corners with 12 Am. Through its 6 I, Am shares edges with 3 Am, and corners with 6 Tl.", "The formation energy is relative to hcp Tl, double hcp Am (antiferromagnetic in r²SCAN+rVV10, unlike the real metal) and solid I₂.", "The magnetic order is undecided, since the lowest states are too close to rank with confidence.", "Any gap is under 0.05 eV, as the valence and conduction bands touch or nearly do. DFT can miss strong correlation in the 5f bands of americium, so the real states at the Fermi level may be quite different.", "Spin–orbit coupling's change in the states at the Fermi level is so large that it may come from a sharp peak in the density of states, and is then unreliable."]}, "run_times": {"relaxation_and_ground_state": ["r²SCAN+rVV10 single point, 7 runs (9 atoms, spin-polarised): from 40 s (80 k-points, light settings) to 2.3 min (96 k-points, light settings) on 4 vCPUs, summing to 9.8 min.", "r²SCAN+rVV10 single point, 13 runs (spin-polarised, light settings): from 23 s to 94 s (both of those: 18 atoms, 48 k-points) on 16 vCPUs, summing to 11 min.", "r²SCAN+rVV10 relaxation, 5 runs (spin-polarised): from 60 s (9 atoms, 5×5×5 k-mesh, 2 steps) to 7.1 min (9 atoms, 96 k-points, 12 steps) on 16 vCPUs (Intel Xeon), summing to 15 min.", "r²SCAN+rVV10 single point with band energies, 3 runs (9 atoms, 288 k-points, spin-polarised): from 1.8 min (bands at 27 k-points) to 2.4 min (bands at 47 k-points) on 16 vCPUs (Intel Xeon), summing to 6.4 min.", "r²SCAN+rVV10 single point with density of states (9 atoms, 4×4×4 k-mesh, 8×8×8 k-mesh for the density of states, spin-polarised): 44 s on 16 vCPUs (Intel Xeon).", "r²SCAN+rVV10+SOC single point with density of states (9 atoms, 4×4×4 k-mesh, 8×8×8 k-mesh for the density of states): 20 min on 16 vCPUs (Intel Xeon).", "Together these used 15 vCPU-hours."]}}